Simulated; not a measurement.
{"formula": "WPt6In", "space_group": "P4/mmm", "property": "plasma frequency and Fermi velocity", "method": {"name": "r²SCAN", "program": "The DFT code and BoltzTraP2 26.3.1", "known_error": "In our tests on 28 metals, its plasma frequencies missed the measured ones by 13% in the median and were mostly too high, most of all in the magnets Fe and FeSn, at 1.7 and 2.6 times the measured."}, "notes": ["BoltzTraP2 interpolated the bands from 164 irreducible k-points. The sums over the Fermi surface are at 300 K, without spin–orbit coupling. The plasma frequency is Drude's, unscreened. All electrons are taken to have one mean free path λ, which isn't calculated. Correlations that make electrons heavier are left out.", "These are the figures of the magnetic order that is given, and can change much with that order.", "The remaining notes are on the crystal's structure and ground state.", "The magnetic orders were compared without spin–orbit coupling, which is strong on W, and can change which is lowest."], "caution": "The crystal's structure or ground state is in some doubt; see the notes after the results.", "values": {"plasma_frequency_eV": 3.15, "rms_fermi_velocity_1e5_m_per_s": 3.54, "resistivity_times_mean_free_path_1e-16_ohm_m2": 19.5, "lowest_plasma_frequency_eV": 2.57, "highest_plasma_frequency_eV": 3.41, "resistivity_times_mean_free_path_along_best_axis_1e-16_ohm_m2": 16.9, "resistivity_times_mean_free_path_along_worst_axis_1e-16_ohm_m2": 28.3, "spin_polarisation_of_current_percent": 43}, "structure": {"cell": {"a": 3.969, "c": 8.008}, "sites": [["W", "1a", 0, 0, 0], ["Pt", "1c", 0.5, 0.5, 0], ["Pt", "1d", 0.5, 0.5, 0.5], ["Pt", "4i", 0, 0.5, 0.2365], ["In", "1b", 0, 0, 0.5]], "relaxed_in": "r²SCAN", "starting_structure": "a calculated one from the Alexandria database"}, "ground_state": {"method": "r²SCAN", "program": "dft", "energy_above_hull_meV_per_atom": 31, "magnetic_order": "ferromagnetic", "kind_of_order_is_decided_in_this_method": false}, "notes_on_the_results": {"notes": ["The plasma frequency is 3.41 eV in the ab plane and 2.57 along c, with a root mean square of 3.15.", "The resistivity times λ is 16.9 × 10⁻¹⁶ Ω m² in the ab plane and 28.3 along c, with a harmonic mean of 19.5.", "The mean plasma frequency is 2.66 eV for the majority spin and 1.68 eV for the minority spin, which add in squares. In these sums the two spins have 0.30 and 0.18 states per eV and atom, with root-mean-square velocities of 3.76 and 3.12 × 10⁵ m/s. With one relaxation time, the current's spin polarisation is 43%, in favour of the majority spin.", "The remaining notes are on the crystal's structure and ground state.", "The magnetic order is undecided, since the lowest states are too close to rank with confidence. DFT often gives a metal weak moments that the real one lacks, so this one's may not be real.", "Spin–orbit coupling takes the ground state's largest spin moment from 0.54 to 0.32 μB."]}, "run_times": {"this_property": ["r²SCAN single point with band energies, 3 runs (8 atoms, 784 k-points, spin-polarised): from 16 s (bands at 72 k-points) to 28 s (bands at 320 k-points) on 16 vCPUs (AMD EPYC), summing to 61 s.", "BoltzTraP2, band interpolation and Boltzmann transport, 2 runs (8 atoms, 17 bands): 5 s (72 irreducible k-points) and 5 s (164 irreducible k-points) on 4 vCPUs (AMD EPYC).", "Together these used 17 vCPU-minutes."]}}